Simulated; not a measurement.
{"series": "the reactions of one O vacancy (at O98, a vacancy of O) in a stack of orthorhombic Hf₀.₅Zr₀.₅O₂(100) on amorphous SiO₂, by the reagent", "what_changes": "the reagent", "about": "These values are gathered from the members' own records, and the series may have further members that aren't given here. A pair of members is compared in the methods that have both. The methods disagree on it if two put it in opposite orders, each by more than any stated margin, and it's otherwise too close to tell if one is within that margin. Signs are counted likewise. A percentage is null where the mean size is within the margin. Agreement between methods doesn't show that they're right.", "quantities": [{"quantity": "the barrier from the start, in eV", "methods_and_checks": ["Plane-wave PAW DFT, with waves that fade out about a cutoff of 510 eV and end at 561, the one k-point (¼, ¼, ¼) and 0.01 eV of Gaussian smearing. A learned potential proposed each route, and r²SCAN and HSE06 each relaxed its ends and its elastic band, unless a member's note says otherwise. The other hybrids are single points on HSE06's path, and the other functionals on r²SCAN's. Each member has its own lowest route, so the partner atoms can differ, as well as what the series changes. A route has a start and an end. Each is this route's own local minimum, with the reactants or the products side by side, and their lowest form can lie well under it. Against 10 measured activation energies of H₂'s reaction with dangling bonds and of the H's loss, with zero-point terms, HSE06 was 0.35 eV off on average (16% of their size). That missed our marks, but beat predicting no change between like cases. The others' mean misses were: HISS 0.36 eV (17%), r²SCAN 0.39 eV (18%). At the Si and Ge of a channel, its barriers counted from H₂ in the gas were on average 0.33 eV too low (21%), and its energies to free an H atom 0.48 eV too high (18%). Some of the measured barriers count from H₂ dissolved in the oxide, which could move that first error by 0.1 eV (6%) either way. Those are all in Si, SiGe, SiC or SiO₂, and no other material's, passivant's or step's energy was checked."], "members": [{"member": "H that leaves", "note": "The step is H in the O vacancy → the vacancy + H on a nearby anion, in a cell of charge +1.", "HSE06": 2.93, "HISS": 3.1, "r²SCAN": 3.03}, {"member": "a proton that strips its H", "note": "The step is H in the O vacancy + H on a nearby anion → the vacancy + H₂, in a cell of charge +2. In r²SCAN another route's start, with the reactants placed otherwise, lies 0.22 eV under this one's, so the barrier from there is that much higher. The two paths differ in whether Zr42–O118 changes, so some of the functionals' spread may come from that.", "HSE06": 0.59, "HISS": 0.63, "r²SCAN": 0.48}], "agreement": {"margin": 0.05, "all methods": {"on_each_member's_sign": {"agree": 2, "disagree": 0}, "on_each_pair's_order": {"agree": 1, "disagree": 0}}, "HISS against HSE06": {"on_each_member's_sign": {"agree": 2, "disagree": 0}, "on_each_pair's_order": {"agree": 1, "disagree": 0}, "mean_difference": 0.105, "mean_absolute_difference_as_percent_of_the_mean_size": 6.0, "mean_absolute_difference_in_changes_between_members_as_percent_of_their_mean_size": 5.6}, "r²SCAN against HSE06": {"on_each_member's_sign": {"agree": 2, "disagree": 0}, "on_each_pair's_order": {"agree": 1, "disagree": 0}, "mean_difference": -0.005, "mean_absolute_difference_as_percent_of_the_mean_size": 6.0, "mean_absolute_difference_in_changes_between_members_as_percent_of_their_mean_size": 9.0}}}, {"quantity": "the reverse barrier, in eV", "methods_and_checks": ["Plane-wave PAW DFT, with waves that fade out about a cutoff of 510 eV and end at 561, the one k-point (¼, ¼, ¼) and 0.01 eV of Gaussian smearing. A learned potential proposed each route, and r²SCAN and HSE06 each relaxed its ends and its elastic band, unless a member's note says otherwise. The other hybrids are single points on HSE06's path, and the other functionals on r²SCAN's. Each member has its own lowest route, so the partner atoms can differ, as well as what the series changes. A route has a start and an end. Each is this route's own local minimum, with the reactants or the products side by side, and their lowest form can lie well under it. Against 10 measured activation energies of H₂'s reaction with dangling bonds and of the H's loss, with zero-point terms, HSE06 was 0.35 eV off on average (16% of their size). That missed our marks, but beat predicting no change between like cases. The others' mean misses were: HISS 0.36 eV (17%), r²SCAN 0.39 eV (18%). At the Si and Ge of a channel, its barriers counted from H₂ in the gas were on average 0.33 eV too low (21%), and its energies to free an H atom 0.48 eV too high (18%). Some of the measured barriers count from H₂ dissolved in the oxide, which could move that first error by 0.1 eV (6%) either way. Those are all in Si, SiGe, SiC or SiO₂, and no other material's, passivant's or step's energy was checked."], "members": [{"member": "H that leaves", "note": "The step is H in the O vacancy → the vacancy + H on a nearby anion, in a cell of charge +1.", "HSE06": 1.14, "HISS": 1.23, "r²SCAN": 1.1}, {"member": "a proton that strips its H", "note": "The step is H in the O vacancy + H on a nearby anion → the vacancy + H₂, in a cell of charge +2. In r²SCAN another route's start, with the reactants placed otherwise, lies 0.22 eV under this one's, so the barrier from there is that much higher. The two paths differ in whether Zr42–O118 changes, so some of the functionals' spread may come from that.", "HSE06": 0.35, "HISS": 0.44, "r²SCAN": 0.36}], "agreement": {"margin": 0.05, "all methods": {"on_each_member's_sign": {"agree": 2, "disagree": 0}, "on_each_pair's_order": {"agree": 1, "disagree": 0}}, "HISS against HSE06": {"on_each_member's_sign": {"agree": 2, "disagree": 0}, "on_each_pair's_order": {"agree": 1, "disagree": 0}, "mean_difference": 0.09, "mean_absolute_difference_as_percent_of_the_mean_size": 12.1, "mean_absolute_difference_in_changes_between_members_as_percent_of_their_mean_size": 0.0}, "r²SCAN against HSE06": {"on_each_member's_sign": {"agree": 2, "disagree": 0}, "on_each_pair's_order": {"agree": 1, "disagree": 0}, "mean_difference": -0.015, "mean_absolute_difference_as_percent_of_the_mean_size": 3.4, "mean_absolute_difference_in_changes_between_members_as_percent_of_their_mean_size": 6.3}}}, {"quantity": "the reaction energy, in eV", "methods_and_checks": ["Plane-wave PAW DFT, with waves that fade out about a cutoff of 510 eV and end at 561, the one k-point (¼, ¼, ¼) and 0.01 eV of Gaussian smearing. A learned potential proposed each route, and r²SCAN and HSE06 each relaxed its ends and its elastic band, unless a member's note says otherwise. The other hybrids are single points on HSE06's path, and the other functionals on r²SCAN's. Each member has its own lowest route, so the partner atoms can differ, as well as what the series changes. A route has a start and an end. Each is this route's own local minimum, with the reactants or the products side by side, and their lowest form can lie well under it. Against 10 measured activation energies of H₂'s reaction with dangling bonds and of the H's loss, with zero-point terms, HSE06 was 0.35 eV off on average (16% of their size). That missed our marks, but beat predicting no change between like cases. The others' mean misses were: HISS 0.36 eV (17%), r²SCAN 0.39 eV (18%). At the Si and Ge of a channel, its barriers counted from H₂ in the gas were on average 0.33 eV too low (21%), and its energies to free an H atom 0.48 eV too high (18%). Some of the measured barriers count from H₂ dissolved in the oxide, which could move that first error by 0.1 eV (6%) either way. Those are all in Si, SiGe, SiC or SiO₂, and no other material's, passivant's or step's energy was checked."], "members": [{"member": "H that leaves", "note": "The step is H in the O vacancy → the vacancy + H on a nearby anion, in a cell of charge +1.", "HSE06": 1.78, "HISS": 1.87, "r²SCAN": 1.94}, {"member": "a proton that strips its H", "note": "The step is H in the O vacancy + H on a nearby anion → the vacancy + H₂, in a cell of charge +2. In r²SCAN another route's start, with the reactants placed otherwise, lies 0.22 eV under this one's, so the barrier from there is that much higher. The two paths differ in whether Zr42–O118 changes, so some of the functionals' spread may come from that.", "HSE06": 0.24, "HISS": 0.2, "r²SCAN": 0.11}], "agreement": {"margin": 0.05, "all methods": {"on_each_member's_sign": {"agree": 2, "disagree": 0}, "on_each_pair's_order": {"agree": 1, "disagree": 0}}, "HISS against HSE06": {"on_each_member's_sign": {"agree": 2, "disagree": 0}, "on_each_pair's_order": {"agree": 1, "disagree": 0}, "mean_difference": 0.025, "mean_absolute_difference_as_percent_of_the_mean_size": 6.4, "mean_absolute_difference_in_changes_between_members_as_percent_of_their_mean_size": 8.4}, "r²SCAN against HSE06": {"on_each_member's_sign": {"agree": 2, "disagree": 0}, "on_each_pair's_order": {"agree": 1, "disagree": 0}, "mean_difference": 0.015, "mean_absolute_difference_as_percent_of_the_mean_size": 14.4, "mean_absolute_difference_in_changes_between_members_as_percent_of_their_mean_size": 18.8}}}]}